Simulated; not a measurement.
{"formula": "Y2InSbO7", "space_group": "Imma", "property": "quasiparticle band gap", "method": {"name": "G₀W₀ from r²SCAN, without phonons or spin–orbit coupling, but for the values that name the coupling", "program": "dft", "known_error": "In our tests on 25 oxides such as SnO₂, CaO and LaAlO₃, G₀W₀ from r²SCAN missed 12 measured band gaps by 0.4 eV on average, either way, and lay 0.3 above 13 edges of absorption."}, "notes": ["For the gap with spin–orbit coupling, each band edge is moved as the coupling moves it in r²SCAN.", "Excitons absorb light below this gap: by some tens of meV in a covalent semiconductor, by up to several tenths of an eV in an oxide, and by 1 to 4 eV where molecular ions or separate groups, such as NO₂⁻ or VO₄³⁻, hold them.", "The DFT code gives the quasiparticle levels, and our own scripts extrapolate them in plane waves and k-points and interpolate them onto a denser mesh of k-points."], "caution": "Some of these results are doubtful; see the notes after them.", "structure": {"cell": {"a": 7.28, "b": 7.468, "c": 10.408}, "sites": [["Y", "4a", 0, 0, 0], ["Y", "4c", 0.25, 0.25, 0.25], ["In", "4d", 0.25, 0.25, 0.75], ["Sb", "4b", 0, 0, 0.5], ["O", "4e", 0, 0.25, 0.1298], ["O", "4e", 0, 0.25, 0.4342], ["O", "4e", 0, 0.25, 0.8564], ["O", "16j", 0.2011, 0.0229, 0.6252]], "relaxed_in": "r²SCAN", "starting_structure": "a guess, made by putting other elements into another crystal's structure, and relaxing or resizing it with learned potentials"}, "values": {"band_gap_eV": 4.6, "gap_type": "direct", "valence_top_at": "Γ", "conduction_bottom_at": "Γ", "least_direct_gap_eV": 4.6, "numerical_error_eV": 0.07, "quasiparticle_weight_at_valence_top": 0.78, "quasiparticle_weight_at_conduction_bottom": 0.83, "gap_between_the_same_states_in_r²SCAN_eV": 3.08, "gap_between_the_same_states_with_bare_exchange_eV": 12.1, "band_gap_with_spin_orbit_eV": 4.61, "least_direct_gap_with_spin_orbit_eV": 4.61}, "measured": ["Measured on Y2InSbO7 (pyrochlore, Fd-3m): optical gap 2.62 eV."], "ground_state": {"method": "r²SCAN", "program": "dft", "energy_above_hull_meV_per_atom": 0, "band_gap_eV": 3.08, "band_gap_with_spin_orbit_eV": 3.09, "magnetic_order": "none"}, "notes_on_the_results": {"notes": ["Those differ slightly, which adds to the error of any difference between the runs, and can by itself fail a check.", "On 16 k-points, with the screening and the empty bands cut off at 100 eV, G₀W₀'s gap is an unconverged 4.30 eV. Extrapolating the mesh, from 8 and 16 points, changes that by 0.00 eV. Extrapolating the basis, by runs with harder PAW files and cutoffs of up to 260 eV on a coarser mesh, and by a remainder that is fitted to higher cutoffs in small cells, changes it by +0.30 eV. The numerical error is about ±0.07 eV, mostly from the basis.", "Spin–orbit coupling changes r²SCAN's gap by under 0.02 eV."]}, "run_times": {"this_property": ["G₀W₀@r²SCAN quasiparticle energies with their ground state, 2 runs (22 atoms, 735 bands, 100 eV screening cutoff): 23 s (2×2×2 k-mesh) and 31 s (4 k-points) on 4 vCPUs.", "G₀W₀@r²SCAN quasiparticle energies with their ground state (22 atoms, 16 k-points, 735 bands, 100 eV screening cutoff): 15 s on 16 vCPUs (AMD EPYC).", "G₀W₀@r²SCAN quasiparticle energies with their ground state (22 atoms, 4 k-points, 797 bands, 105 eV screening cutoff): 3.7 min on 4 vCPUs (AMD EPYC).", "G₀W₀@r²SCAN quasiparticle energies with their ground state (22 atoms, 4 k-points, 1,468 bands, 165 eV screening cutoff): 3.5 min on 16 vCPUs (AMD EPYC).", "G₀W₀@r²SCAN quasiparticle energies with their ground state (22 atoms, 4 k-points, 2,800 bands, 260 eV screening cutoff): 24 min on 60 vCPUs (Intel Xeon).", "r²SCAN single point with band energies (22 atoms, 45 k-points, bands at 1 k-point): 10 s on 4 vCPUs (Intel Xeon).", "r²SCAN+SOC single point with band energies (22 atoms, 45 k-points, with a search for the band edges over many further k-points): 23 s on 16 vCPUs (AMD EPYC).", "Together these used 25 vCPU-hours."]}}